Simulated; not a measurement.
{"formula": "Ca2CoGa2", "space_group": "C2/m", "property": "relaxed structure and formation energy", "method": {"name": "r²SCAN", "program": "dft", "known_error": "On magnetic metals in our tests, it missed measured formation enthalpies by 0.08 eV per atom and volumes by 2% on average. Its competing phases and elements may have used any of our builds. Put on one zero, their energies agreed within 0.13 meV per atom in nine of ten, but about one magnetic run in fifty ended in another state."}, "notes": ["A learned potential took the relaxation's first steps, and DFT finished it. No distortion of lower symmetry was looked for, except any that an order of spins or orbitals brings, so the crystal may be unstable against one.", "The hull is built from a list of measured and predicted phases of these elements, in the same method. Most of those were relaxed by a learned potential and then loosely by DFT, which in a few left the potential's cell as it was.", "In our tests the cohesive energies of 22 transition metals missed by 0.4 eV per atom on average, and a compound carries its elements' errors in proportion.", "The states at the Fermi level are averaged over about 0.1 eV.", "A label such as Ca1 counts that element's sites, in the structure's order.", "The formation energy is relative to fcc Ca, ferromagnetic fcc Co (lower in r²SCAN than its usual form) and α-Ga.", "Our list of phases has no other structure of this formula, so none was compared.", "r²SCAN puts the magnetic metals Cr, Fe and Co too low in energy beside many of their compounds, so one that has been made can seem unstable, most of all where that element is among its competing phases. In our tests, the formation energies of CoSb, Co₂P, Zr₂Co, HfCo₂, FeGe, FeSi and Cr₃Si lay about 0.1 to 0.2 eV per atom above measured ones, but those of Pt's alloys with Cr or Fe (CrPt₃, FePt, FePt₃ and Fe₃Pt) lay about as far below.", "r²SCAN can give a metal moments that are too large, or that the real one lacks, and can choose the wrong order."], "caution": "Some of these results are doubtful; see the notes after them.", "values": {"formation_energy_eV_per_atom": -0.328, "energy_above_hull_meV_per_atom": 99, "cohesive_energy_eV_per_atom": 3.24, "band_gap_eV": 0.0, "states_at_fermi_level_per_eV_per_atom": 0.49, "unenhanced_sommerfeld_coefficient_mJ_per_K2_per_mol_of_atoms": 1.16, "density_g_per_cm3": 4.25, "volume_Å3_per_atom": 21.76, "magnetic_order": "antiferromagnetic", "kind_of_order_is_decided_in_this_method": true, "net_moment_μB_per_formula_unit": 0.0, "dimensions_of_bonding": 3, "is_polar": false, "nearest_neighbours_Å": {"Co–Ga": 2.43, "Ca–Ga": 3.03, "Ca–Co": 3.08}, "neighbours": {"Ca1": "4 Co (2 at 3.08, 1 at 3.10 and 1 at 3.17 Å), 7 Ga (3 at 3.13, 2 at 3.16 and 2 at 3.31 Å) and 3 Ca (1 at 3.58 and 2 at 3.66 Å)", "Ca2": "6 Ga (3 at 3.03, 1 at 3.22 and 2 at 3.26 Å), 2 Co at 3.45 Å and 6 Ca at 3.60 to 3.85 Å", "Co": "4 Ga (1 at 2.43 and 3 at 2.46 Å), 6 Ca at 3.08 to 3.45 Å and 2 Co at 3.39 Å", "Ga1": "3 Co at 2.46 Å, 1 Ga at 3.03 Å and 6 Ca (1 at 3.03, 3 at 3.13 and 2 at 3.31 Å)", "Ga2": "1 Co at 2.43 Å, 1 Ga at 2.66 Å (Co–Ga–Ga 131°) and 7 Ca at 3.03 to 3.26 Å"}, "lowest_mixture_of_other_formulas": [{"formula": "CaGa", "space_group": "Cmcm", "share_of_atoms": 0.8, "formation_energy_eV_per_atom": -0.534, "structure_is_from": "the Materials Project"}, {"formula": "Co", "share_of_atoms": 0.2}], "energy_above_that_mixture_meV_per_atom": 99}, "structure": {"cell": {"a": 10.543, "b": 4.42, "c": 10.738, "beta": 119.58}, "sites": [["Ca", "4i", -0.0016, 0, 0.1659], ["Ca", "4i", 0.1956, 0, 0.6103], ["Co", "4i", 0.2806, 0, 0.1318], ["Ga", "4i", 0.3355, 0, 0.934], ["Ga", "4i", 0.4907, 0, 0.3718]], "relaxed_in": "r²SCAN", "before_relaxation": {"source": "a calculated one from the Alexandria database", "space_group": "C2/m", "cell": {"a": 10.772, "b": 4.334, "c": 10.725, "beta": 119.35}, "sites": [["Ca", "4i", 0.0005, 0, 0.1638], ["Ca", "4i", 0.1955, 0, 0.6117], ["Co", "4i", 0.2822, 0, 0.1323], ["Ga", "4i", 0.3314, 0, 0.9336], ["Ga", "4i", 0.4911, 0, 0.369]]}}, "notes_on_the_results": {"notes": ["In its magnetic order, a distortion shifts atoms by up to 0.02 Å, which is averaged out in the structure that is given."]}, "run_times": {"relaxation_and_ground_state": ["The learned potential PET-OMat, first guess at the structure, which DFT may not use (10 atoms): 11 s on 4 vCPUs (AMD EPYC).", "r²SCAN single point, 2 runs (10 atoms): 35 s (192 k-points, light settings) and 39 s (60 k-points, spin-polarised) on 4 vCPUs (Intel Xeon).", "r²SCAN single point, 19 runs (spin-polarised): from 6 s (10 atoms, 162 k-points, light settings) to 1.9 min (20 atoms, 96 k-points, light settings) on 16 vCPUs, summing to 13 min.", "r²SCAN relaxation, 2 runs (spin-polarised): 62 s (10 atoms, 240 k-points, 7 steps) and 97 s (20 atoms, 96 k-points, 6 steps) on 16 vCPUs (Intel Xeon).", "r²SCAN single point with band energies (20 atoms, 240 k-points, bands at 286 k-points, spin-polarised): 4.2 min on 16 vCPUs (Intel Xeon).", "Together these used 5.3 vCPU-hours."]}}